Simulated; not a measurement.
{"series": "RhCl*, on the clean faces of conductors", "what_changes": "the face", "about": "These values are gathered from the members' own records, and the series may have further members that aren't given here. A pair of members is compared in the methods that have both. The methods disagree on it if two put it in opposite orders, each by more than any stated margin, and it's otherwise too close to tell if one is within that margin. Signs are counted likewise. A percentage is null where the mean size is within the margin. Agreement between methods doesn't show that they're right.", "quantities": [{"quantity": "the energy of Rh(solid) + HCl(g) → RhCl* + 0.5 H2(g), in eV", "methods_and_checks": ["Plane-wave PAW DFT. rev-vdW-DF2 made the structures and vibrations, from starts that learned potentials proposed, and r²SCAN+rVV10, optB88-vdW and RPBE are single points on those structures. optB88-vdW is close kin to rev-vdW-DF2, so their agreement shows little, and RPBE has no dispersion, so it binds large fragments too weakly. A star marks what is adsorbed. Each fragment is alone in its cell on a clean face, where a film that grows is crowded and rough. Energies are electronic, with no zero-point energy unless they say so. Against 9 binding energies of H, O and small molecules on Ru, Rh and Ir, derived from measurements, the mean absolute error was 0.33 eV (29% of the mean size) in rev-vdW-DF2, 0.49 (43%) in r²SCAN+rVV10, 0.33 (29%) in optB88-vdW and 0.29 (25%) in RPBE. In rev-vdW-DF2, all of them were too strong. RPBE's error is mostly that of NH₃ and two alkanes, which it binds too weakly or not at all. In rev-vdW-DF2, 7 differences between them of over 0.2 eV (0.61 on average) were 25% off, and 100% had the right sign. So rev-vdW-DF2 missed our pass mark (0.2 eV and 25%, with differences under 50% off and 85% right in sign). Trends between faces are barely tested. No measured case had a halogen, a precursor or a large ligand, or was on Mo or a compound. In all 26 whole reactions that were checked against tabulated enthalpies (of metal halides, carbonyls and RuO₄), all four methods put the way from the gaseous precursor to the film too far uphill, by a mean 1.6 to 1.9 eV a molecule (47% to 57% of the mean size). Their spread doesn't show this error, and how it's shared among the steps is unknown."], "members": [{"member": "MnP-type RhSi(011)", "note": "In DFT 1 of its 5 starts didn't stay whole, and the lowest of those became Rh* + Cl*, so this minimum may be a high and short-lived one, whose energy is no guide to how strongly the face binds it.", "rev-vdW-DF2": -0.7, "r²SCAN+rVV10": -0.77, "optB88-vdW": -0.81, "RPBE": -0.44}, {"member": "Rh(100)", "rev-vdW-DF2": -0.49, "r²SCAN+rVV10": -0.58, "optB88-vdW": -0.59, "RPBE": -0.4}, {"member": "Rh(111)", "rev-vdW-DF2": 0.24, "r²SCAN+rVV10": 0.11, "optB88-vdW": 0.12, "RPBE": 0.54}, {"member": "Rh(211)", "rev-vdW-DF2": -1.17, "r²SCAN+rVV10": -1.38, "optB88-vdW": -1.2, "RPBE": -0.76}, {"member": "RhAl(110)", "rev-vdW-DF2": -0.15, "r²SCAN+rVV10": -0.25, "optB88-vdW": -0.28, "RPBE": 0.03}], "agreement": {"margin": 0.05, "all methods but RPBE": {"on_each_member's_sign": {"agree": 5, "disagree": 0}, "on_each_pair's_order": {"agree": 10, "disagree": 0}}, "all methods": {"on_each_member's_sign": {"agree": 4, "disagree": 0, "too_close_to_tell": 1}, "on_each_pair's_order": {"agree": 9, "disagree": 0, "too_close_to_tell": 1}}, "r²SCAN+rVV10 against rev-vdW-DF2": {"on_each_member's_sign": {"agree": 5, "disagree": 0}, "on_each_pair's_order": {"agree": 10, "disagree": 0}, "mean_difference": -0.12, "mean_absolute_difference_as_percent_of_the_mean_size": 21.8, "mean_absolute_difference_in_changes_between_members_as_percent_of_their_mean_size": 9.5}, "optB88-vdW against rev-vdW-DF2": {"on_each_member's_sign": {"agree": 5, "disagree": 0}, "on_each_pair's_order": {"agree": 10, "disagree": 0}, "mean_difference": -0.098, "mean_absolute_difference_as_percent_of_the_mean_size": 17.8, "mean_absolute_difference_in_changes_between_members_as_percent_of_their_mean_size": 6.5}, "RPBE against rev-vdW-DF2": {"on_each_member's_sign": {"agree": 4, "disagree": 0, "too_close_to_tell": 1}, "on_each_pair's_order": {"agree": 9, "disagree": 0, "too_close_to_tell": 1}, "mean_difference": 0.248, "mean_absolute_difference_as_percent_of_the_mean_size": 45.1, "mean_absolute_difference_in_changes_between_members_as_percent_of_their_mean_size": 22.6}}}]}